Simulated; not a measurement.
{"formula": "CeRh3B", "space_group": "Pm-3m", "property": "surface energy and work function", "of": {"face": "(1 1 1)", "termination": "half a plane of B, with CeRh3 at 1.21 Å beneath it as cut"}, "method": {"name": "r²SCAN on a slab", "program": "dft", "known_error": "In our r²SCAN tests on four faces of Fe and Ni, work functions were 0.25 to 1.0 eV too low, and Fe's mean surface energy matched measurement; other magnets' are untested."}, "notes": ["The slab was started in the crystal's magnetic order, and no other was tried at the face.", "Its f electrons can settle in other orbitals than the crystal's, which isn't checked directly. In our tests that moved a metal's surface energy by about 0.1 J/m², and made an oxide's far too high.", "The surface stress is rough: in our test on one face of a metal, it went from 0.8 to 1.9 N/m with the mesh and the thickness.", "The cut leaves half of one plane on each side, and a face that ends in a whole plane can have very different values.", "The cut breaks 19.6 Ce–Rh (2.98 Å), 19.6 Rh–Rh (2.98 Å) and 9.8 Rh–B (2.10 Å) bonds per nm², for the two new faces together.", "The slab is bare and stoichiometric. A learned potential (PET-OMat) chose its cut and starting positions, from which r²SCAN relaxed it. A reconstruction may have been missed, and no other thickness was tried.", "The remaining notes are on the crystal's structure and ground state.", "r²SCAN leaves the 4f electron of trivalent Ce at the Fermi level, which can make an insulator a metal. A partly filled 4f shell has several states in r²SCAN, and a calculation can end in one that is up to 0.1 eV per atom above the lowest."], "caution": "Some of these results are doubtful; see the notes after them.", "values": {"surface_energy_J_per_m2": 1.88, "work_function_eV": 4.13, "tensile_surface_stress_averaged_over_directions_N_per_m": 2.1, "outer_atoms_move_out_from_slab_middle_A": {"B": -0.18}}, "structure": {"cell": {"a": 4.208}, "sites": [["Ce", "1a", 0, 0, 0], ["Rh", "3c", 0, 0.5, 0.5], ["B", "1b", 0.5, 0.5, 0.5]], "relaxed_in": "r²SCAN", "starting_structure": "a measured one from the Crystallography Open Database", "slab": {"atoms": 50, "thickness_A": 12.1, "surface_cell": {"a": 5.95, "b": 10.31, "gamma": 90.0}}}, "ground_state": {"method": "r²SCAN", "program": "dft", "energy_above_hull_meV_per_atom": 0, "magnetic_order": "ferromagnetic", "kind_of_order_is_decided_in_this_method": false}, "notes_on_the_results": {"notes": ["Those differ slightly, which adds to the error of any difference between the runs, and can by itself fail a check.", "Another cut of this face gives 1.9 J/m², as the mean of its two sides.", "The remaining notes are on the crystal's structure and ground state.", "The magnetic order is undecided, since the lowest states are too close to rank with confidence. DFT often gives a metal weak moments that the real one lacks, so this one's may not be real."]}, "run_times": {"this_property": ["The learned potential PET-OMat, first guess at the structure, which DFT may not use (5 atoms): 8 s on 4 vCPUs (AMD EPYC).", "The learned potential PET-OMat, screening and relaxations of candidate slabs, 3 runs (at most 96 atoms): from 35 s (1 face) to 1.7 min (7 faces) on 16 vCPUs, summing to 3.0 min.", "r²SCAN relaxation in a fixed cell, 2 runs (spin-polarised, cell with vacuum, 5 steps): 33 s (15 atoms, 81 k-points) and 1.7 min (40 atoms, 35 k-points) on 16 vCPUs (AMD EPYC).", "r²SCAN single point, 5 runs (spin-polarised): from 31 s (15 atoms, 169 k-points, cell with vacuum) to 5.1 min (50 atoms, 60 k-points, cell with vacuum) on 16 vCPUs (AMD EPYC), summing to 12 min.", "r²SCAN single point, 3 runs (5 atoms, spin-polarised): from 27 s (2,704 k-points) to 91 s (2,700 k-points) on 4 vCPUs (AMD EPYC), summing to 3.4 min.", "r²SCAN relaxation in a fixed cell, 2 runs (spin-polarised, cell with vacuum, 7 steps): 8.9 min (25 atoms, 49 k-points) and 11 min (20 atoms, 63 k-points) on 16 vCPUs (AMD EPYC).", "r²SCAN relaxation in a fixed cell (50 atoms, 28 k-points, spin-polarised, cell with vacuum, 6 steps): 2.9 h on 32 vCPUs (Intel Xeon).", "r²SCAN single point (20 atoms, 130 k-points, spin-polarised, cell with vacuum): 4.0 min on 32 vCPUs (AMD EPYC).", "r²SCAN single point (25 atoms, 100 k-points, spin-polarised, cell with vacuum): 22 min on 16 vCPUs (AMD EPYC).", "r²SCAN relaxation in a fixed cell, with its SCF unconverged (50 atoms, 28 k-points, spin-polarised, cell with vacuum): 37 min on 16 vCPUs (AMD EPYC).", "Together these used 120 vCPU-hours.", "These runs were for 5 cuts of its faces together."]}}